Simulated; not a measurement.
{"formula": "ZnO", "space_group": "I4cm", "property": "effective masses", "method": {"name": "r²SCAN without spin–orbit coupling or phonons, as the bare bands' conductivity masses, averaged over each edge's carriers at 300 K", "program": "The DFT code and BoltzTraP2 26.3.1"}, "notes": ["A carrier's mass is the harmonic mean over directions.", "The distance to the next band is the least at one k-point, among the states within 0.1 eV of the edge.", "The remaining notes are on the crystal's structure and ground state.", "The gap of an oxide of Zn, Cd, In or tetravalent Sn in r²SCAN is often half the real one."], "caution": "Some of these results are doubtful; see the notes after them.", "values": {"electron_mass_mₑ": 0.24, "electron_masses_by_direction_mₑ": {"in the ab plane": 0.25, "along c": 0.23}, "electron_density_of_states_mass_mₑ": 0.23, "effective_density_of_conduction_states_at_300_K_per_cm3": 2.8e+18, "conduction_bottom_at": "Γ", "distance_to_the_next_conduction_band_eV": "over 5", "hole_mass_mₑ": 1.4, "hole_masses_by_direction_mₑ": {"in the ab plane": 2.7, "along c": 0.74}, "hole_density_of_states_mass_mₑ": 1.7, "effective_density_of_valence_states_at_300_K_per_cm3": 5.7e+19, "valence_top_at": "Γ", "distance_to_the_next_valence_band_eV": 0.01}, "measured": ["Measured on ZnO (hexagonal, P63mc): electron mass 0.27 m_e (300 K).", "Measured on ZnO (P63mc): electron mass 0.28 m_e (single crystal, in the basal plane, bare mass, magnetic field parallel to c, cyclotron resonance).", "Measured on ZnO (wurtzite, P63mc): electron mass 0.28 m_e (along c, 300 K).", "Measured on ZnO (hexagonal (C6v), P63mc): electron mass 0.28 m_e (single crystal).", "Measured on ZnO (P63mc): electron mass 0.28 m_e (density-of-states).", "Measured on ZnO (wurtzite, P63mc): hole mass 0.59 m_e (single value).", "Measured on ZnO (wurtzite, P63mc): hole mass 0.59 m_e (in the basal plane, A valence band).", "Measured on ZnO (wurtzite, P63mc): hole mass 0.59 m_e (along c, B valence band).", "Measured on ZnO (wurtzite, P63mc): hole mass 0.59 m_e (in the basal plane, B valence band).", "Measured on ZnO (wurtzite, P63mc): hole mass 0.59 m_e (along c, A valence band).", "Measured on ZnO (wurtzite, P63mc): hole mass 0.59 m_e."], "structure": {"cell": {"a": 6.388, "c": 5.189}, "sites": [["Zn", "8c", 0.1506, 0.6506, 0], ["O", "8c", 0.1503, 0.6503, 0.3803]], "relaxed_in": "r²SCAN", "starting_structure": "a calculated one from the Alexandria database"}, "ground_state": {"method": "r²SCAN", "program": "dft", "energy_above_hull_meV_per_atom": 94, "magnetic_order": "none"}, "notes_on_the_results": {"notes": ["Electrons, whose edge lies at Γ: 0.25 mₑ in the ab plane and 0.23 along c, with a harmonic mean of 0.24. Their density-of-states mass, with all bands and valleys, is 0.23 mₑ. At the edge's own wavevector, the next band lies 6.04 eV higher. Among the states within 0.1 eV of the edge, that vertical distance falls to about 5.92 eV.", "The gap of these bands, 1.37 eV, is well under HSE06's with spin–orbit coupling, 2.65, so a light band's mass is probably too light.", "The remaining notes are on the crystal's structure and ground state.", "The crystal lies 94 meV per atom above another structure of this formula, a measured one (COD 2300450) in space group P6_3mc."], "on_the_method": {"known_error": "These bands' gap is far from HSE06's, which our tests don't cover, and a light band's mass can then be off by a factor of two or more."}}, "run_times": {"this_property": ["r²SCAN single point with band energies, 4 runs (8 atoms, 96 k-points): from 6 s (bands at 51 k-points) to 9 s (bands at 80 k-points) on 4 vCPUs (Intel Xeon), summing to 29 s.", "r²SCAN single point with band energies, 2 runs (8 atoms, 96 k-points, bands at 320 k-points): 6 to 8 s each on 16 vCPUs (Intel Xeon).", "BoltzTraP2, band interpolation and Boltzmann transport (8 atoms, 4 bands, 201 irreducible k-points): 12 s on 4 vCPUs (AMD EPYC).", "Together these used 6.5 vCPU-minutes."]}}